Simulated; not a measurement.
{"capacitor": "A film of polar (Pca2₁) Hf₀.₅Zr₀.₅O₂ (111), 6 cation planes thick, at the polar bulk's lattice, between Pt(111) electrodes", "model": "It's a periodic stack at 0 K, which starts as one domain with abrupt, coherent interfaces, though the search may move their outermost anions. One slab of the electrode joins the film's top to the next image's bottom, which shorts the capacitor. The cell's area is 45.3 Å², each plane has 4 of the film's cations, and the electrodes are strained onto it. The alloy is one ordered arrangement, with the same composition in every layer, so its gap can differ from a random alloy's. Unless a change is named, the film starts stoichiometric, with each face ending in a whole plane of O, one for each outermost cation. Its polar axis is at about 55° to its normal. Polarisation is counted from the cubic fluorite's, with every O kept between its two planes of cations.", "method": "Plane-wave PAW DFT in VASP 6.6.1 at 520 eV, with 4 irreducible k-points, Gaussian smearing of 0.15 eV and no spin. For each face the learned potential PET-MAD proposed structures, from a basin-hopping search of the registry and the outermost atoms' places, at one orientation of the electrode. Where it found several low ones, they were ranked by three DFT steps each, in a film of 4 cation planes whose middle was held as in the bulk. The whole stack's atoms and its third cell vector were then relaxed in r²SCAN+rVV10, with PET-MAD proposing the steps. Every other method is a single point on that structure. A barrier is the distance from the Fermi level to the film's band edge, extrapolated to its outermost cations along the straight line of the electrostatic potential at its middle's atoms, whose slope is the field. In a polar (001) fluorite that line is fitted with a tail from each face, which falls to 31% a plane, so its field is the one that the middle would have without the faces' distortions. r²SCAN+rVV10's edges are those of a crystal that repeats the film's middle, on a Γ-centred mesh and without spin–orbit coupling. Each other method's edges are those, moved by its difference from r²SCAN+rVV10 in the bulk. r²SCAN+rVV10, PBEsol, LDA and RPBE, whose gaps are too small, are each self-consistent in the whole stack, as is TASK, whose gap is wider. The values with HSE06's edges keep r²SCAN+rVV10's potential and Fermi level in the stack. The polarisation is the Berry phase of the crystal that repeats the middle, and the displacement field adds the electrons' response to the film's field, by PBEsol's optical permittivity. A layer's offset is null where it lacks a fifth or more of the bulk's anions. A contact is a pair within 1.2 times the sum of its covalent radii, and isn't a bond where anions lie between two metals.", "known_errors": "These ideal interfaces miss our marks against measured ones, which are rough, oxidised and full of defects. Our 52 barriers with HSE06's edges are a mean of 0.6 eV (28%) off, counting three that we couldn't calculate as wholly wrong, and their changes between electrodes 0.47 eV (94%), with 71% of signs right. In GaN the Fermi level always came out too near the valence band, by up to 1.2 eV. In our own tests, HSE06 in the whole stack differed from its edges alone by a mean of 0.15 eV, and by up to 0.7 (25%). An electrode twice as thick moved two stacks' barriers by up to 0.07 eV (3%), and Quantum ESPRESSO matched VASP's PBEsol barriers to a mean of 0.01 eV (under 1%). The barriers' changes on switching also miss our mark. Eight are a mean of 0.7 eV (130%) from measured ones, which is worse than guessing no change. SrRuO₃'s screening length on BaTiO₃ is 2.1 and 3.4 times two measured ones. An electrode twice as thick moved two stacks' changes by 0.05 eV (14 and 10%). Faces of nearly the same energy can have very different barriers, and the search can miss a lower one. Between HfO₂, Hf₀.₅Zr₀.₅O₂ and ZrO₂ on one electrode, beyond the usual shift between those films, 30% of the barriers differed by over 0.25 eV (14% of their mean), and the worst by 2.5 eV, which can reverse the change on switching. So such a difference may come from the face that was found, and not from the film or electrode.", "numerical_checks": "The relaxation took 12 DFT points, and left a largest force of 0.016 eV/Å. A single point with spin ended with no moment over 0.05 µB. A finer k-mesh moves PBEsol's barriers by up to 0.013 eV (0.3% of its gap), and the voltage across the film from 0.011 to 0.018 V.", "doubts": ["Some of these results are doubtful; see the notes after them."], "the_film's_bulk": {"lattice": "stress-free", "atoms_in_its_cell": 12, "that_cell's_r²SCAN+rVV10_edges_A": [5.245, 5.035, 5.057], "angles_deg": [90.0, 90.0, 90.0], "gaps_eV": {"r²SCAN+rVV10": 4.59, "PBEsol": 4.03, "LDA": 3.97, "RPBE": 4.14, "TASK": 5.33, "HSE06": 5.75}, "the_polar_phase's_r²SCAN+rVV10_polarisation_across_the_film_uC_per_cm2": 31.9, "its_PBEsol_optical_permittivity": 5.31}, "the_electrodes": {"crystal": "fcc Pt", "face": "Pt(111)", "r²SCAN+rVV10_bulk_a_b_c_A": [3.935, 3.935, 3.935], "principal_strains_to_fit_the_film_percent": [-0.5, -3.1], "atomic_planes": 5, "atoms_in_its_first_plane": {"Pt": 7}}, "on_switching": {"about": "The downward state is the upward one inverted. Each polarity has its own lowest interfaces, so these include any change in their bonding or registry, which a real electrode may not follow. The effective screening length is ε₀ times the barrier's change over the displacement field's, and is negative where that bonding outweighs the imperfect screening.", "either_electrode": {"electron_barrier_with_the_polarisation_pointing_away_less_towards_it_eV": {"r²SCAN+rVV10": -0.01, "PBEsol": -0.01, "LDA": -0.01, "RPBE": -0.01, "TASK": 0.01, "the_methods_agree_in_sign": "too close to tell", "PBEsol_on_a_finer_k-mesh": -0.02}, "r²SCAN+rVV10_effective_screening_length_A": -0.002}}, "polarised_upwards": {"outcome": "It stays polar, with 100% of the bulk's polarisation across its middle.", "between_the_outermost_cation_planes_A": 14.73, "barriers_at_the_bottom_and_top_eV": {"HSE06's edges on r²SCAN+rVV10's line-up": {"for_electrons": [2.82, 2.83], "for_holes": [2.93, 2.91]}, "r²SCAN+rVV10": {"for_electrons": [2.4, 2.41], "for_holes": [2.19, 2.18]}, "PBEsol": {"for_electrons": [2.09, 2.1], "for_holes": [1.92, 1.91]}, "LDA": {"for_electrons": [2.04, 2.05], "for_holes": [1.92, 1.92]}, "RPBE": {"for_electrons": [2.15, 2.17], "for_holes": [1.98, 1.96]}, "TASK": {"for_electrons": [2.86, 2.86], "for_holes": [2.45, 2.46]}, "PBEsol_on_a_finer_k-mesh": {"for_electrons": [2.1, 2.12], "for_holes": [1.92, 1.9]}}, "upward_field_in_the_film_MV_per_cm": {"r²SCAN+rVV10": 0.1, "PBEsol": 0.1, "LDA": 0.0, "RPBE": 0.1, "TASK": 0.0}, "r²SCAN+rVV10_in_the_middle": {"upward_polarisation_of_its_structure_at_no_field_uC_per_cm2": 32.0, "upward_displacement_field_uC_per_cm2": 32.1, "strain_across_the_film_percent": 0.0}, "r²SCAN+rVV10_cation_planes_from_the_bottom": {"height_A": [0.0, 2.94, 5.89, 8.84, 11.79, 14.73], "cations'_offset_above_their_layer's_anions_A": [0.13, 0.17, 0.17, 0.17, 0.17, 0.23], "that_offset_in_the_bulk_A": [0.17, 0.17, 0.17, 0.17, 0.17, 0.17], "states_at_the_Fermi_level_per_eV_and_cation": [0.028, 0.0019, 0.0001, 0.00013, 0.0023, 0.038], "nearest_phase_of_each_layer": ["polar upwards", "polar upwards", "polar upwards", "polar upwards", "polar upwards", "polar upwards, but distorted"], "cations'_mean_Bader_charge_e": [2.62, 2.67, 2.67, 2.67, 2.67, 2.58]}, "r²SCAN+rVV10_interfaces": {"bottom": {"outermost_cations_to_the_electrode's_first_plane_A": 3.01, "that_plane's_buckling_A": 0.18, "outermost_non-metals'_heights_beyond_those_cations_A": {"O": [0.47, 0.79, 0.9, 1.09]}, "contacts_from_the_film_to_the_electrode": [{"pair": "O–Pt", "per_nm2": 6.6, "shortest_and_mean_A": [2.02, 2.1]}, {"pair": "Hf–Pt", "per_nm2": 15.5, "shortest_and_mean_A": [3.05, 3.49]}, {"pair": "Zr–Pt", "per_nm2": 8.8, "shortest_and_mean_A": [3.09, 3.33]}], "Bader_charge_of_the_electrode's_nearer_half_e_per_nm2": 0.43, "outermost_non-metals'_mean_Bader_charges_e": {"O": -1.2}, "search": "Of 192 structures relaxed on PET-MAD, no other was distinct and low enough to try in DFT."}, "top": {"outermost_cations_to_the_electrode's_first_plane_A": 2.77, "that_plane's_buckling_A": 0.31, "outermost_non-metals'_heights_beyond_those_cations_A": {"O": [-0.26, 0.51, 0.77, 0.82]}, "contacts_from_the_film_to_the_electrode": [{"pair": "O–Pt", "per_nm2": 4.4, "shortest_and_mean_A": [2.06, 2.07]}, {"pair": "Hf–Pt", "per_nm2": 15.5, "shortest_and_mean_A": [2.87, 3.35]}, {"pair": "Zr–Pt", "per_nm2": 13.3, "shortest_and_mean_A": [2.89, 3.25]}], "Bader_charge_of_the_electrode's_nearer_half_e_per_nm2": -1.69, "outermost_non-metals'_mean_Bader_charges_e": {"O": -1.23}, "search": "PET-MAD relaxed 192 structures, and DFT tried 3. In J/m² over the chosen one they had 0.00, 0.00, 0.25 in r²SCAN+rVV10, roughly, and -0.01, 0.00, 0.18 on PET-MAD."}}, "r²SCAN+rVV10_structure": {"formula": "O48Hf12Zr12Pt35", "cell_A": [[-3.486, 6.227, 0.0], [-7.27, 0.0, 0.0], [-2.115, -2.705, 30.116]], "only_these_atoms_are_printed": "those from 0.7 Å inside the outermost cations' planes to 3.7 Å outside", "atoms_x_y_z_A": "Pt -8.24 4.18 -3.10; Pt -10.26 6.00 -3.09; Pt -5.64 5.07 -3.03; Pt -6.19 2.40 -3.01; Pt -1.58 1.49 -2.98; Pt -4.18 0.61 -2.94; Pt -3.60 3.31 -2.93; O -8.24 4.13 -1.09; O -1.41 1.23 -0.90; O -3.67 3.78 -0.79; O -5.97 0.80 -0.47; O -5.84 4.92 -0.26; Hf -3.88 5.81 -0.18; Zr -7.71 5.83 -0.01; Zr -5.52 2.80 0.02; Hf -2.01 2.86 0.17; O -3.76 1.62 0.54; O -5.36 5.11 14.14; O -8.95 3.16 14.47; Hf -7.05 3.90 14.58; Zr -3.55 3.92 14.74; Zr -1.37 0.91 14.79; Hf -5.21 0.99 14.80; O -10.35 5.97 15.23; O -3.29 1.27 15.50; O -5.36 3.01 15.55; Pt -7.51 4.72 17.30; Pt -8.07 2.07 17.42; Pt -4.89 5.63 17.52; Pt -6.06 0.24 17.53; Pt -2.83 3.85 17.54; Pt -3.38 1.18 17.57; Pt -5.48 3.00 17.61"}}, "notes_on_the_results": {"doubts": ["In this stack, the bottom electrode's planes 1 and 2, counted from the film, slid over the next by up to 0.7 Å, out of its crystal's stacking.", "In this stack, the top electrode's planes 1 and 2, counted from the film, slid over the next by up to 0.7 Å, out of its crystal's stacking."]}, "run_times": ["r²SCAN+rVV10 relaxation of the film's bulk crystal in VASP (12 atoms): 830 s on 32 vCPUs (AMD EPYC).", "r²SCAN+rVV10, PBEsol, LDA, RPBE, TASK band edges of the film's bulk crystal in VASP (12 atoms): 117 s on 32 vCPUs (AMD EPYC).", "HSE06 band edges of the film's bulk crystal in VASP (12 atoms): 3,415 s on 32 vCPUs (AMD EPYC).", "r²SCAN+rVV10 Berry phases and PBEsol optical permittivity of the film's bulk crystal in VASP (12 atoms): 938 s on 32 vCPUs (AMD EPYC).", "r²SCAN+rVV10 relaxation of an electrode's bulk crystal in VASP (4 atoms): 309 s on 16 vCPUs (AMD EPYC).", "search for an interface's structure with the learned potential PET-MAD, 2 runs (71 atoms): 346 to 408 s each on 32 vCPUs (AMD EPYC, Intel Xeon).", "first relaxation of a capacitor with the learned potential PET-MAD, 4 runs (83 to 107 atoms): 16 to 18 s each on 8 vCPUs (AMD EPYC).", "r²SCAN+rVV10 relaxation of a capacitor in VASP, with steps from PET-MAD, 5 runs (83 to 107 atoms): 1,013 to 4,377 s each on 32 vCPUs (AMD EPYC, Intel Xeon).", "r²SCAN+rVV10 single point of a capacitor in VASP, with Bader charges by critic2 (107 atoms): 837 s on 32 vCPUs (AMD EPYC).", "PBEsol, LDA, RPBE single points of a capacitor in VASP (107 atoms): 1,374 s on 32 vCPUs (AMD EPYC).", "PBEsol single point of a capacitor in VASP (107 atoms): 1,049 s on 32 vCPUs (Intel Xeon).", "r²SCAN+rVV10 single point of a capacitor with spin in VASP (107 atoms): 2,291 s on 32 vCPUs (AMD EPYC).", "TASK single point of a capacitor in VASP (107 atoms): 1,055 s on 32 vCPUs (AMD EPYC).", "r²SCAN+rVV10 band edges and Berry phase of a crystal that repeats the film's middle in VASP (12 atoms): 81 s on 32 vCPUs (AMD EPYC)."]}